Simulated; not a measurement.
{"material": "amorphous B₂Ca₂O₅ on 4H-SiC", "family": "amorphous insulators on GaN and silicon carbide", "design": {"channel": "4H-SiC", "host": "B", "guest": "Ca", "share": 0.5, "nitrogen": 0}, "what": "one cell of amorphous B₂Ca₂O₅", "formula": "Ca28B28O70", "method": "Quenched from the melt with the learned potential PET-MAD, which also gave the vibrations, and relaxed with its cell in r²SCAN (our DFT code). The gap with vibrations is from one snapshot, so its difference from the gap at rest is noisy. A gap is at Γ. It passes over one filled level for every 20 anions, and up to as many empty ones that are spread over fewer than ten atoms. The optical permittivity is from r²SCAN in VASP.", "check_against_measurements": {"summary": "Barriers for holes were compared with 18 photoemission values from three groups, mostly of simple oxides on GaN. A change of insulator within one group's values was 0.63 eV off, against 1.03 eV for predicting no change, but among the metal oxides alone it was hardly better than predicting no change. Barriers for electrons failed the same check (1.6 eV off, no better than no change), and oxynitrides, the interface's own dipole and the other properties are unchecked.", "properties": {"barrier for holes": {"bar": "missed, with an error in a change of 0.63 eV, where 0.5 was allowed and predicting no change gives 1.03", "least_change_taken_as_resolved": "0.65 eV"}}, "failed": {"barrier for electrons": "an error in a change of 1.63 eV, against a bar of 0.50 and 1.60 for predicting no change"}}, "known_limit": "Against 12 measured cases on GaN and SiC, ten of this method's conduction edges were within about 0.8 eV, as often high as low. MgO's was about 3 eV too low, and that of an oxide of Al and Ti 1.5 eV too high. So a change in the barrier for electrons between insulators was no better than predicting none.", "caveats": ["By our own rule, a cell is partly crystallised if its cations' strongest Bragg peak is over half a perfect crystal's. Glassy ones have 0.15 to 0.4 of it, and some lie between.", "The hybrid's gaps of these glasses can miss those of real films by about 2 eV either way. Silica's is 9.9 eV against a measured 8.9 (Afanas'ev and Stesmans, 2000), and MgO's barriers on GaN are 2.3 eV for holes and 0.1 for electrons, against a measured 1.2 and 2.8 (Supardan and colleagues, 2019)."], "quench_ps": 14.1, "partly_crystallised": false, "density_g_cm3": 2.26, "optical_permittivity_zz": 2.433, "gap_ev": {"r2scan": 4.19, "hse06": 5.177, "dielectric_dependent_pbe0": 7.36, "dielectric_dependent_pbe0_with_vibrations": 6.987}, "cations": {"B": {"anions_around": 2.893, "median_bond_angstrom": 1.366}, "Ca": {"anions_around": 6.25, "median_bond_angstrom": 2.381}}, "largest_force_left_ev_angstrom": 0.194, "structure_from_learned_potential": {"lattice_angstrom": [[12.668, 0.0, 0.0], [0.0, 12.668, 0.0], [0.0, 0.0, 12.668]], "sites_fractional": [["B", 0.2529, 0.8322, 0.0537], ["Ca", 0.8572, 0.3163, 0.9533], ["O", 0.5526, 0.9498, 0.6019], ["O", 0.665, 0.5381, 0.0872], ["Ca", 0.2237, 0.4548, 0.256], ["B", 0.4929, 0.4528, 0.226], ["O", 0.4686, 0.9264, 0.2439], ["B", 0.7206, 0.3231, 0.7656], ["Ca", 0.0584, 0.1086, 0.3086], ["O", 0.5158, 0.977, 0.42], ["O", 0.7066, 0.731, 0.7274], ["O", 0.1535, 0.2351, 0.9035], ["Ca", 0.3437, 0.9313, 0.4024], ["O", 0.0898, 0.5721, 0.3232], ["B", 0.7371, 0.2388, 0.1432], ["O", 0.6715, 0.8517, 0.9559], ["B", 0.9502, 0.5536, 0.9233], ["O", 0.2519, 0.4396, 0.0799], ["B", 0.3581, 0.4291, 0.0842], ["Ca", 0.9878, 0.5717, 0.1631], ["O", 0.6963, 0.2265, 0.7213], ["O", 0.2098, 0.6708, 0.4311], ["Ca", 0.1639, 0.7611, 0.5824], ["O", 0.8046, 0.9228, 0.1623], ["O", 0.6939, 0.948, 0.476], ["O", 0.5149, 0.56, 0.2031], ["O", 0.8744, 0.6291, 0.9025], ["Ca", 0.8789, 0.9741, 0.5504], ["B", 0.7377, 0.877, 0.4004], ["Ca", 0.7639, 0.2669, 0.5665], ["O", 0.8923, 0.7143, 0.115], ["Ca", 0.104, 0.2593, 0.5225], ["O", 0.0352, 0.5756, 0.9866], ["O", 0.6878, 0.0208, 0.8688], ["O", 0.2831, 0.1028, 0.972], ["B", 0.165, 0.0043, 0.4763], ["B", 0.5274, 0.212, 0.5946], ["O", 0.6091, 0.0471, 0.2715], ["O", 0.9418, 0.0692, 0.6895], ["B", 0.8881, 0.2409, 0.4084], ["O", 0.0634, 0.4352, 0.5365], ["O", 0.3906, 0.1693, 0.3341], ["B", 0.0519, 0.3085, 0.1562], ["Ca", 0.7424, 0.4242, 0.2572], ["B", 0.9723, 0.8221, 0.7166], ["O", 0.1569, 0.8145, 0.0435], ["O", 0.0512, 0.6216, 0.5031], ["B", 0.5972, 0.6005, 0.1399], ["O", 0.7511, 0.333, 0.0962], ["B", 0.0247, 0.532, 0.5657], ["O", 0.9586, 0.5439, 0.6467], ["Ca", 0.8341, 0.733, 0.2775], ["O", 0.8478, 0.1426, 0.4341], ["O", 0.0216, 0.8566, 0.6271], ["O", 0.7295, 0.1459, 0.0792], ["O", 0.8909, 0.7464, 0.7043], ["Ca", 0.573, 0.1624, 0.8255], ["O", 0.6006, 0.7083, 0.1356], ["B", 0.7914, 0.7938, 0.7093], ["O", 0.5815, 0.2294, 0.5114], ["B", 0.5336, 0.9824, 0.3093], ["O", 0.1902, 0.011, 0.3706], ["O", 0.7285, 0.2281, 0.2477], ["O", 0.8257, 0.3318, 0.4109], ["B", 0.0656, 0.1773, 0.8428], ["B", 0.6618, 0.956, 0.9504], ["O", 0.7797, 0.3952, 0.7089], ["Ca", 0.1256, 0.4123, 0.9621], ["B", 0.2917, 0.6829, 0.3548], ["O", 0.1205, 0.0718, 0.87], ["O", 0.4615, 0.9944, 0.8495], ["Ca", 0.5671, 0.2186, 0.3291], ["O", 0.5646, 0.3912, 0.2727], ["O", 0.4725, 0.1965, 0.6751], ["O", 0.3951, 0.4152, 0.1956], ["O", 0.3584, 0.764, 0.3721], ["O", 0.9934, 0.2545, 0.3856], ["O", 0.3001, 0.6192, 0.271], ["O", 0.6088, 0.0082, 0.0376], ["O", 0.1511, 0.4603, 0.7823], ["O", 0.1986, 0.6383, 0.7075], ["O", 0.8581, 0.5507, 0.2851], ["Ca", 0.4189, 0.0272, 0.0443], ["B", 0.3146, 0.226, 0.3634], ["O", 0.0557, 0.4008, 0.2134], ["Ca", 0.9696, 0.439, 0.3711], ["Ca", 0.615, 0.8876, 0.7513], ["Ca", 0.9833, 0.3863, 0.7183], ["O", 0.2896, 0.9518, 0.7589], ["O", 0.3509, 0.8495, 0.0686], ["O", 0.7875, 0.9016, 0.6996], ["Ca", 0.0283, 0.1231, 0.0455], ["Ca", 0.4305, 0.7329, 0.2121], ["O", 0.5523, 0.1838, 0.0156], ["O", 0.9252, 0.9607, 0.0172], ["O", 0.6793, 0.8198, 0.3326], ["O", 0.9402, 0.4538, 0.8784], ["O", 0.9613, 0.1836, 0.881], ["Ca", 0.8743, 0.0028, 0.8426], ["O", 0.8457, 0.8813, 0.3968], ["Ca", 0.5952, 0.3832, 0.0099], ["Ca", 0.1206, 0.9944, 0.6977], ["B", 0.1159, 0.6171, 0.4132], ["B", 0.89, 0.9715, 0.1196], ["O", 0.4304, 0.4285, 0.0093], ["O", 0.2147, 0.9283, 0.5373], ["Ca", 0.7884, 0.0573, 0.2871], ["O", 0.996, 0.3092, 0.062], ["B", 0.9764, 0.1682, 0.6766], ["O", 0.0962, 0.0758, 0.5209], ["B", 0.3733, 0.9762, 0.8036], ["B", 0.1746, 0.5502, 0.7456], ["Ca", 0.6395, 0.8788, 0.1631], ["B", 0.2014, 0.1347, 0.9173], ["O", 0.0731, 0.2003, 0.7285], ["O", 0.9371, 0.245, 0.6149], ["O", 0.2417, 0.2862, 0.3956], ["O", 0.6884, 0.3389, 0.8684], ["O", 0.9956, 0.8619, 0.8128], ["B", 0.5865, 0.9573, 0.5046], ["O", 0.943, 0.0452, 0.1852], ["Ca", 0.992, 0.7771, 0.9797], ["O", 0.1047, 0.2176, 0.1817], ["Ca", 0.8152, 0.5791, 0.7403], ["B", 0.6301, 0.1187, 0.0444], ["Ca", 0.7504, 0.6919, 0.0143]]}, "structure_after_r2scan": {"lattice_angstrom": [[11.828, 0.835, -0.482], [0.835, 12.013, 0.653], [-0.482, 0.653, 13.282]], "sites_fractional": [["B", 0.2244, 0.8234, 0.0853], ["Ca", 0.8489, 0.3458, 0.9029], ["O", 0.5346, 0.9079, 0.5599], ["O", 0.6684, 0.5273, 0.101], ["Ca", 0.1963, 0.5692, 0.1714], ["B", 0.4838, 0.4714, 0.2312], ["O", 0.5136, 0.9414, 0.2036], ["B", 0.6582, 0.3478, 0.7639], ["Ca", 0.0936, 0.1218, 0.298], ["O", 0.5326, 0.9065, 0.383], ["O", 0.6739, 0.7481, 0.7719], ["O", 0.1445, 0.2532, 0.8285], ["Ca", 0.362, 0.9505, 0.4627], ["O", 0.0846, 0.593, 0.3048], ["B", 0.77, 0.2351, 0.1403], ["O", 0.7385, 0.8718, 0.9509], ["B", 0.9245, 0.5476, 0.8985], ["O", 0.2552, 0.5191, 0.0247], ["B", 0.3677, 0.4995, 0.0546], ["Ca", 0.8803, 0.505, 0.1007], ["O", 0.5863, 0.2962, 0.7], ["O", 0.183, 0.7109, 0.4049], ["Ca", 0.1122, 0.766, 0.5508], ["O", 0.8814, 0.8896, 0.1782], ["O", 0.7116, 0.8613, 0.4872], ["O", 0.537, 0.5727, 0.2235], ["O", 0.8106, 0.5427, 0.9146], ["Ca", 0.8597, 0.9715, 0.5652], ["B", 0.7815, 0.8365, 0.4055], ["Ca", 0.7657, 0.2779, 0.5952], ["O", 0.8326, 0.6925, 0.0973], ["Ca", 0.0895, 0.224, 0.5162], ["O", 0.997, 0.5935, 0.9586], ["O", 0.6661, 0.0565, 0.8666], ["O", 0.3372, 0.1733, 0.9163], ["B", 0.1509, 0.9989, 0.533], ["B", 0.5589, 0.203, 0.6422], ["O", 0.6324, 0.0445, 0.3021], ["O", 0.8629, 0.1083, 0.6837], ["B", 0.8561, 0.2255, 0.4113], ["O", 0.0623, 0.4234, 0.5145], ["O", 0.4005, 0.1572, 0.3861], ["B", 0.0818, 0.3325, 0.1198], ["Ca", 0.7197, 0.4319, 0.2871], ["B", 0.9595, 0.803, 0.759], ["O", 0.1436, 0.7658, 0.082], ["O", 0.0386, 0.6235, 0.472], ["B", 0.594, 0.6068, 0.1365], ["O", 0.8023, 0.3096, 0.0685], ["B", 0.0057, 0.5264, 0.5279], ["O", 0.9329, 0.5434, 0.6], ["Ca", 0.896, 0.6904, 0.2647], ["O", 0.8215, 0.1223, 0.4344], ["O", 0.0017, 0.8196, 0.6677], ["O", 0.7444, 0.1292, 0.1079], ["O", 0.8741, 0.732, 0.7709], ["Ca", 0.511, 0.202, 0.8483], ["O", 0.576, 0.7188, 0.1044], ["B", 0.7651, 0.8005, 0.7537], ["O", 0.6053, 0.1979, 0.5536], ["B", 0.5619, 0.9676, 0.293], ["O", 0.1876, 0.0642, 0.4536], ["O", 0.752, 0.2496, 0.2363], ["O", 0.7836, 0.3194, 0.4307], ["B", 0.0659, 0.1581, 0.8462], ["B", 0.6786, 0.9753, 0.9458], ["O", 0.7446, 0.398, 0.725], ["Ca", 0.1395, 0.449, 0.9266], ["B", 0.2652, 0.7427, 0.3367], ["O", 0.1593, 0.0928, 0.9234], ["O", 0.4657, 0.932, 0.8969], ["Ca", 0.6057, 0.2065, 0.3795], ["O", 0.5325, 0.3848, 0.2963], ["O", 0.4963, 0.1334, 0.6913], ["O", 0.3876, 0.4728, 0.1655], ["O", 0.3107, 0.8366, 0.3514], ["O", 0.9646, 0.2347, 0.3788], ["O", 0.2967, 0.6765, 0.2651], ["O", 0.631, 0.0055, 0.0378], ["O", 0.2089, 0.4741, 0.7626], ["O", 0.2422, 0.6515, 0.6605], ["O", 0.8686, 0.5122, 0.2696], ["Ca", 0.4259, 0.0278, 0.0482], ["B", 0.308, 0.2227, 0.3846], ["O", 0.0773, 0.4278, 0.1685], ["Ca", 0.0292, 0.4144, 0.3314], ["Ca", 0.5755, 0.9479, 0.7225], ["Ca", 0.049, 0.3956, 0.7001], ["O", 0.2952, 0.8456, 0.8366], ["O", 0.3079, 0.8786, 0.0907], ["O", 0.7656, 0.9099, 0.7171], ["Ca", 0.0299, 0.1419, 0.0457], ["Ca", 0.4452, 0.7728, 0.2339], ["O", 0.5511, 0.196, 0.033], ["O", 0.9507, 0.9773, 0.0284], ["O", 0.7404, 0.791, 0.3236], ["O", 0.9622, 0.4816, 0.8226], ["O", 0.9578, 0.1865, 0.8796], ["Ca", 0.8635, 0.0189, 0.8467], ["O", 0.8859, 0.8708, 0.4181], ["Ca", 0.6036, 0.382, 0.0201], ["Ca", 0.1356, 0.9209, 0.7378], ["B", 0.1069, 0.6357, 0.3904], ["B", 0.9383, 0.9676, 0.1307], ["O", 0.4539, 0.5018, 0.9974], ["O", 0.2217, 0.9044, 0.5783], ["Ca", 0.8231, 0.0319, 0.2895], ["O", 0.0302, 0.341, 0.0212], ["B", 0.9621, 0.1517, 0.6886], ["O", 0.0497, 0.0338, 0.5699], ["B", 0.3796, 0.8866, 0.8695], ["B", 0.2296, 0.5636, 0.7137], ["Ca", 0.7045, 0.8413, 0.1427], ["B", 0.2271, 0.1751, 0.8915], ["O", 0.0566, 0.0982, 0.757], ["O", 0.97, 0.2541, 0.6386], ["O", 0.2114, 0.2822, 0.3852], ["O", 0.6443, 0.3365, 0.8645], ["O", 0.9933, 0.8566, 0.8384], ["B", 0.5945, 0.8917, 0.4801], ["O", 0.9827, 0.0439, 0.1914], ["Ca", 0.9526, 0.782, 0.005], ["O", 0.1284, 0.2271, 0.1651], ["Ca", 0.801, 0.5755, 0.7158], ["B", 0.6412, 0.1172, 0.0608], ["Ca", 0.6905, 0.6899, 0.9618]]}, "run_times": ["r²SCAN and HSE06 on the channel's crystal in our DFT code (8 atoms): 8 s on 16 vCPUs (Intel Xeon).", "melt, quench and vibrations of the glass with PET-MAD, 6 runs (126 atoms): 2,785 to 2,914 s each on 4 vCPUs (AMD EPYC).", "r²SCAN relaxation of the glass in our DFT code, 6 runs (126 atoms): 351 to 1,269 s each on 16 vCPUs (AMD EPYC).", "levels of the glass in our DFT code, once with HSE06 and twice with dielectric-dependent PBE0, 6 runs (126 atoms): 346 to 601 s each on 16 vCPUs (AMD EPYC, Intel Xeon).", "melt and quench of the insulator on the channel with PET-MAD, 10 runs (297 atoms): 1,559 to 2,600 s each on 16 vCPUs (AMD EPYC).", "r²SCAN relaxation of the stack in our DFT code, 10 runs (393 atoms): 287 to 951 s each on 16 vCPUs (AMD EPYC, Intel Xeon)."]}